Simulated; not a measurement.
{"formula": "Fe2SeS", "space_group": "P4mm", "property": "band gap and magnetic moments under pressure", "method": {"name": "r²SCAN+rVV10, from cells of slightly less and more volume with the shape and atoms relaxed, at 0 K", "program": "dft", "known_error": "In our tests of r²SCAN on nine mostly stiff crystals without moments, the gap's dE/d ln V was on average 1.0 eV from the measured one and its dE/dP 7 meV per GPa, though a soft crystal's error per GPa can be many times that, and those tests say nothing of a magnet's slopes."}, "notes": ["Its molecules, chains or layers are only weakly bound to one another, so the modulus, and any slope per GPa, is rough.", "The remaining notes are on the crystal's structure and ground state.", "In square sheets of Fe in tetrahedra, r²SCAN gives moments that are too large, and often a gap. Real crystals with such sheets are mostly metals, with smaller moments or, as in FeSe and LiFeAs, no magnetic order.", "r²SCAN+rVV10 can choose the wrong magnetic order, or give one to a crystal that really has none."], "caution": "The crystal's structure or ground state is in some doubt; see the notes after the results.", "values": {"gap_slope_with_pressure_meV_per_GPa": -70.2, "gap_slope_with_log_volume_eV": 1.79, "least_direct_gap_slope_with_log_volume_eV": 1.37, "log_moment_slope_with_log_volume": 0.2, "hydrostatic_bulk_modulus_GPa": 25.6}, "structure": {"cell": {"a": 3.865, "c": 5.261}, "sites": [["Fe", "2c", 0.5, 0, 0], ["Se", "1a", 0, 0, 0.277], ["S", "1b", 0.5, 0.5, 0.7657]], "relaxed_in": "r²SCAN+rVV10", "starting_structure": "a calculated one from the Alexandria database"}, "ground_state": {"method": "r²SCAN+rVV10", "program": "dft", "energy_above_hull_meV_per_atom": 0, "band_gap_eV": 0.6, "magnetic_order": "antiferromagnetic"}, "notes_on_the_results": {"notes": ["With 2% less and more volume (steps of 0.02 in ln V), and the shape and atoms relaxed, in the same magnetic order, the pressure changes by +0.56 and −0.46 GPa, which is a bulk modulus of 25.6 GPa. Each 1% of volume changes a by 0.12% and c by 0.76%.", "The r²SCAN+rVV10 gap changes by −36 meV when squeezed and by +36 meV when stretched, so dE/d ln V is 1.79 eV and dE/dP is −70.2 meV per GPa.", "The least direct gap changes by −28 meV when squeezed and by +27 meV when stretched, so its dE/d ln V is 1.37 eV and its dE/dP is −53.6 meV per GPa.", "The integral of the spin density's size, which is 1.64 μB per atom, changes by −0.42% when squeezed and by +0.38% when stretched, so d ln m/d ln V is 0.20.", "The remaining notes are on the crystal's structure and ground state.", "The crystal's relaxation moved far from the starting structure.", "The crystal's relaxation began in space group Pm with 4 atoms in the primitive cell, and ended within 0.03 Å of the higher symmetry of space group P4mm.", "In its magnetic order, a distortion strains the crystal by up to 2.3%, which is averaged out in the structure that is given."]}, "run_times": {"this_property": ["r²SCAN+rVV10 relaxation in a fixed cell, 11 runs (8 atoms, 294 k-points, spin-polarised): from 22 s (1 step) to 53 s (4 steps) on 16 vCPUs (AMD EPYC), summing to 6.4 min.", "r²SCAN+rVV10 single point with band energies, 3 runs (8 atoms, 294 k-points, spin-polarised): from 22 s (bands at 45 k-points) to 29 s (bands at 127 k-points) on 16 vCPUs (AMD EPYC), summing to 80 s.", "Together these used 2.1 vCPU-hours."]}}